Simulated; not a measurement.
{"formula": "RbBH4", "space_group": "F-43m", "property": "relaxed structure and ground state", "method": {"name": "PBEsol", "program": "dft", "in_general": "The crystal is relaxed with density functional theory in a plane-wave PAW code, using PBEsol, a GGA functional, with spin. DFT starts from a learned potential's guess (PET-MAD or PET-OMat) where that lies near the starting structure, and from the starting structure too where the guess goes far. A few collinear magnetic orders are tried wherever a moment survives, and the relaxation keeps the starting symmetry unless such an order lowers it. All this is at 0 K, for perfectly ordered crystals, without zero-point energy, spin–orbit coupling, a Hubbard U or long-range dispersion forces.", "caveats": ["At room temperature it is cubic, with its BH₄ ions oriented at random. This is an ordered cubic model, in which they all have the same orientation."]}, "structure": {"cell": {"a": 6.853}, "sites": [["Rb", "4a", 0, 0, 0], ["B", "4b", 0.5, 0.5, 0.5], ["H", "16e", 0.396, 0.396, 0.396]], "relaxed_in": "PBEsol", "starting_structure": "a calculated one from the Materials Project", "before_relaxation": {"space_group": "F-43m", "cell": {"a": 6.906}, "sites": [["Rb", "4a", 0, 0, 0], ["B", "4b", 0.5, 0.5, 0.5], ["H", "16e", 0.3976, 0.3976, 0.3976]]}}, "values": {"volume_Å3_per_atom": 13.41, "density_g_per_cm3": 2.07, "formation_energy_eV_per_atom": -0.399, "band_gap_eV": 5.84, "least_direct_gap_eV": 5.95, "magnetic_order": "none"}, "notes_on_the_results": {"notes": ["Relaxed RbBH₄: space group F-43m, 6 atoms in the primitive cell, 13.41 Å³ per atom, 2.07 g/cm³", "Neighbours: Rb has 12 H at 2.89 Å. B has 4 H at 1.23 Å. H has 1 B at 1.23 Å and 3 Rb at 2.89 Å.", "Formation energy: −0.399 eV per atom, from bcc Rb (space group Im-3m), α-rhombohedral B (space group R-3m) and H₂ molecules.", "Magnetism: no moments survive from a start with parallel spins.", "Band gap (PBEsol): 5.84 eV, indirect, from Γ to X. The least direct gap is 5.95 eV, at X."]}, "run_times": {"this_calculation": ["The learned potential PET-MAD, first guess at the structure, which DFT may not use (6 atoms): 17 s on 4 vCPUs (Intel Xeon).", "PBEsol single point, 2 runs (6 atoms): 4 s (5×5×5 k-mesh, spin-polarised) and 4 s (8×8×8 k-mesh) on 4 vCPUs (Intel Xeon).", "PBEsol relaxation (6 atoms, 5×5×5 k-mesh, 6 steps): 5 s on 4 vCPUs (Intel Xeon).", "PBEsol single point with band energies, 3 runs (6 atoms, 5×5×5 k-mesh): from 3 s (bands at 6 k-points) to 5 s (bands at 12 k-points) on 4 vCPUs (Intel Xeon), summing to 13 s.", "Together these used 2.9 vCPU-minutes."]}}